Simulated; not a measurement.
{"film": "amorphous In–Ga–Zn oxide (In:Ga:Zn = 2:3:1)", "defect": "one added F", "series": "Added F atoms in amorphous In–Ga–Zn oxide (In:Ga:Zn = 2:3:1), from site to site", "method": "Plane-wave PAW DFT in our DFT code, at the one k-point (¼, ¼, ¼) and at the film's own fixed lattice. r²SCAN found the structures, with the middle of a smooth cutoff at 330 eV in the searches and then at 540 eV. HSE06, DD-PBE0 and HISS are single points at those structures, at 510 eV. DD-PBE0 has 1/ε∞ = 0.282 of exact exchange, by the film's calculated ε∞, and HISS is a double range-separated hybrid. An even number of electrons was relaxed without spin, and then tested for a lower magnetic state in r²SCAN, but not in the hybrids. \"HSE06, relaxed\" is no single point, but has each structure converged again in HSE06. At each charge DFT relaxed starting structures about the site. Where a first round of those gave a form of the wanted sort, with an even number of electrons, a learned potential proposed more. The lowest form of that sort was taken, which needn't be the lowest in the cell. Where hops were searched, it then settled, step by step, into any lower minimum that it reaches with its charge kept, either over less than 0.2 eV or, if that minimum is no hop away, by a way no higher than its lowest hop. The film wasn't annealed about it. Only the ion F⁻ was searched, between the film's atoms or in the place of an O that it pushes out. The first starts lay within about 3.5 Å of the chosen O, and were followed wherever they relaxed to. A formation energy has the Fermi level at the same method's conduction edge, counts F from ½F₂ at rest, and has Kumagai and Oba's correction for a charge's images. The edges are from a 2×2×2 mesh through Γ. Electrons that spread over more than a quarter of the atoms are the band's, and give no value. Atoms' charges and spins, lengths and harmonic wavenumbers are r²SCAN's, the last with all but the defect's own atoms held. A free energy adds the ideal gases, those atoms' modes and an O₂'s spin states, less the chosen O's three modes for each O of the film that those atoms include or replace, and no other change in the film's vibrations or edges. To see whether the glass itself had relaxed, each of r²SCAN's forms was undone and relaxed, which can miss a gain. A form one hop away wasn't, and may include one. It's the end of a hop that was recorded, and others may end lower. In, Ga and Zn count as bonded to O, F or N within 2.65, 2.35 and 2.5 Å, and to Cl within 0.35 more. Two anions are bonded within 2.1 Å, or 2.3 with Cl. A metal's count of O leaves out an added O₂. Its bond to O is broken or made if it passes that length by 0.15 Å on both sides. Coordinates are in Å from the middle of the defect's anions, or from the O that has most of a lone hole, as are a form's distances to the chosen site and to other forms. The film's change leaves out any atom that is added or taken out, with its bonds.", "film's_making": "The film is modelled by 8 cubic, periodic and stoichiometric cells of 174 atoms, with no surface and no hydrogen of their own. A learned potential cooled each from a melt, at 10 K/ps from 1,900 to 700 K, at no pressure. r²SCAN relaxed the cells to zero pressure, though a cube keeps a shear stress of about 1 GPa, and aged them: it put a vacancy (neutral, and +2) or a proton at each O, or a hydride beside each metal atom, relaxed, undid that and relaxed again, and kept any form that was over 0.04 eV lower with no O–O or metal–metal bond. A wider search can still find lower ones. A sputtered or ALD film isn't made so, and its structure may differ.", "known_errors": "At 30 sites of ten such defects in three compositions, r²SCAN's search was repeated with up to twice the starts and other random shakes. Of their 55 forms, 51 kept their energy within 0.05 eV. The other four differed by 0.3 to 0.5 eV (20 to 35% of r²SCAN's mean gap), two each way, so a search can miss a lower form. In cells four times as large, relaxed again in r²SCAN at the lower cutoff and with no new search, 55 formation energies moved by 0.13 eV, and 39 levels by 0.12 (root mean squares; both about 9% of that gap). Those of charged added O, of two holes and of two trapped electrons moved by up to 0.5. At the same structures, 16 r²SCAN levels differed in VASP by 0.04 eV, and 47 formation energies by 0.08 (root mean squares; 3 and 6% of that gap).", "lab_check": "No energy or level of this defect in an amorphous film was compared with a measurement, so those and their trends with composition are unchecked. In crystals, the enthalpies of making ZnF₂ and GaF₃ from their metals' oxides and F₂, with O₂ given off, were compared with measured ones, at 298 K and with r²SCAN's harmonic modes. HSE06's were 2.5% off (0.05 eV for each F; a root mean square), within our bar of 0.2 eV, r²SCAN's and DD-PBE0's 3%, and HISS's 6%. HSE06's gap of amorphous InGaZnO₄ is 21% under measured ones, and DD-PBE0's and HISS's are 8 to 9% over.", "cell": {"atoms": "In24 Ga36 Zn12 O102", "side_Å": 12.98, "film's_density_g/cm³": 5.81}, "site": "cell 7, site 93, an O that was chosen at random, apart from its cell's others", "cell's_gap_eV": {"r²SCAN": 1.61, "HSE06": 2.69, "DD-PBE0": 3.7, "HISS": 3.66, "HSE06, relaxed": 2.75}, "calculated_static_permittivity_in_the_correction": 12.9, "charges": [{"charge": "−1", "starting_structures": "54", "it_is": "a fluoride ion", "its_anions": [{"atom": "F", "its_metals_(and_how_many_O_each_has)": "In at 2.12 Å (5 O), In at 2.17 Å (5 O)", "Bader_charge_e": -0.78}], "from_the_chosen_site_Å": 5.72, "film's_change": {"furthest_move": "O by 2.12 Å", "move_over_0.5_Å": "12 O and 3 Ga", "bonds_broken": "1 In–O, 1 Ga–O and 1 Zn–O", "bonds_made": "3 In–O, 4 Ga–O and 2 Zn–O"}, "atoms_within_3.5_Å_xyz": "F 0.00 0.00 0.00; In -1.19 1.69 0.44; In -1.57 -1.39 -0.55; Ga 1.44 1.80 -0.99; O -0.34 2.16 -1.64; O -0.34 -1.45 -2.37; O 0.72 2.64 0.71; O -2.75 0.60 -0.41; O 2.08 -1.94 -0.24; O -1.22 0.59 2.52; O -0.47 -2.74 0.71; O 2.73 1.09 0.22; Zn -0.26 0.61 -2.98; O 1.67 0.72 -2.50; Ga 1.31 -2.87 1.12; O -2.83 -1.50 1.21; O 1.61 0.59 3.04", "its_own_atoms'_wavenumbers_cm⁻¹": [400, 315, 198], "formation_energy_eV": {"r²SCAN": -2.87, "HSE06": -2.68, "DD-PBE0": -3.14, "HISS": -3.19, "HSE06, relaxed": -2.73}, "of_which_the_images'_correction_in_r²SCAN_eV": 0.06, "to_add_for_a_free_energy_eV": {"against": "1 bar of F₂"}}], "notes": ["At charge −1, this is the form into which it settled while its hops were searched, 0.07 eV under the first search's lowest in r²SCAN.", "At charge −1, the film doesn't go back once the defect is undone, but in r²SCAN stays 0.16 eV over where it began.", "HSE06's relaxation of the perfect film moved an atom by 0.5 Å, so its formation energies may include a change of the film's own."], "note_on_the_runs": "A run of rough relaxations has up to four, with the time of all and the steps of the longest.", "run_times": ["rough r²SCAN relaxations of a search, in our DFT code, 18 runs (174 to 175 atoms): 126 to 1,522 s each on 4 vCPUs (AMD EPYC, AMD EPYC 9755, Intel Xeon).", "relaxations with a learned potential, and not DFT (175 atoms): 8 s on one shared H100.", "r²SCAN relaxation and single point, in our DFT code, 3 runs (174 to 175 atoms): 196 to 541 s each on 8 vCPUs (AMD EPYC, Intel Xeon, Intel Xeon 6975P-C).", "single points in HSE06, DD-PBE0, HISS, with the search for lower states, in our DFT code, 2 runs (175 atoms): 43 to 52 s each on one H100.", "HSE06 relaxation and single point, in our DFT code, 2 runs (175 atoms): 23 to 24 s each on one H100.", "r²SCAN force constants by finite differences, in our DFT code, 3 runs (174 to 175 atoms): 179 to 421 s each on 8 vCPUs (AMD EPYC, Intel Xeon, Intel Xeon 6975P-C).", "the molecule F₂ in each method, with its modes, in our DFT code (2 atoms): 118 s on 8 vCPUs (AMD EPYC).", "rough r²SCAN relaxations of a search, in our DFT code (174 atoms): 10 s on one H200.", "r²SCAN relaxation and single point, in our DFT code (174 atoms): 14 s on one H200.", "single points in HSE06, DD-PBE0, HISS, with the search for lower states, in our DFT code (174 atoms): 54 s on one H200.", "HSE06 relaxation and single point, in our DFT code (174 atoms): 26 s on one H200.", "single points in r²SCAN, HSE06, DD-PBE0, HISS, with the search for lower states, in our DFT code (174 atoms): 125 s on one H200.", "single points in HSE06, with the search for lower states, in our DFT code (174 atoms): 35 s on one H200."]}